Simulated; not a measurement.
{"formula": "LaPdCuAu", "space_group": "R3m", "property": "Bader charges", "method": {"name": "r²SCAN, with Bader's analysis of the density", "program": "our DFT code", "known_error": "In our tests on over 100 crystals, our DFT code's and VASP's mean charges of an element differed by 0.01 e in the median, and by about 0.3 e at most, in perchlorates, where our DFT code's match a calculation with all the electrons."}, "notes": ["A Bader charge is not an oxidation state: in a salt it's usually smaller, and in an alloy it also counts how the atoms share the space.", "Our own script averages the atoms' charges, and gives any maximum of the density on a bond between two like atoms of a non-metal or metalloid to those atoms.", "Electrons between the atoms, as in an electride, count as an atom's unless the density has a maximum there.", "The values leave out spin–orbit coupling."], "values": {"mean_charges_e": {"La": 1.64, "Pd": -0.74, "Cu": 0.04, "Au": -0.93}, "mean_basin_volumes_Å3": {"La": 21.8, "Pd": 21.6, "Cu": 15.0, "Au": 24.9}}, "structure": {"cell": {"a": 4.394, "c": 14.956}, "sites": [["La", "3a", 0, 0, 0], ["Pd", "3a", 0, 0, 0.2122], ["Cu", "3a", 0, 0, 0.5108], ["Au", "3a", 0, 0, 0.7903]], "relaxed_in": "r²SCAN", "starting_structure": "a calculated one from the Alexandria database"}, "ground_state": {"method": "r²SCAN", "program": "our DFT code", "energy_above_hull_meV_per_atom": 71, "magnetic_order": "none"}, "run_times": {"this_property": ["Our DFT code, r²SCAN single point with Bader charges (4 atoms, 2,700 k-points): 46 s on 4 vCPUs (Intel Xeon)."]}}